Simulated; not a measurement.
{"formula": "Sr2Pt", "space_group": "Pnnm", "property": "electric field gradients and quadrupole couplings", "method": {"name": "r²SCAN", "program": "dft", "known_error": "These runs use's own PAW data, which differ from the ground state's."}, "notes": ["The gradients are for atoms at rest. Vzz is the tensor's principal value of largest size. A coupling is the size of eQVzz/h, for the isotope's tabulated quadrupole moment Q (Stone, IAEA, INDC(NDS)-0833, 2021).", "Spin–orbit coupling is left out, which can move the gradients at and beside Pt. In our tests it moved some heavy elements' by next to nothing, and Bi's in Bi₂Se₃ by over half.", "We haven't compared a gradient at Pt with measurement, so the known error doesn't cover it."], "caution": "Some of these results are doubtful; see the notes after them.", "structure": {"cell": {"a": 7.066, "b": 7.149, "c": 4.477}, "sites": [["Sr", "4g", 0.2764, 0.3221, 0], ["Pt", "2a", 0, 0, 0]], "relaxed_in": "r²SCAN", "starting_structure": "a calculated one from the Alexandria database"}, "values": {"sites": {"Sr": {"Vzz_1e21_V_per_m2": 5.18, "asymmetry": 0.63, "isotope": "87Sr", "quadrupole_coupling_size_MHz": 38.2, "highest_NQR_line_MHz": 6.16}, "Pt": {"Vzz_1e21_V_per_m2": -5.24, "asymmetry": 0.12, "Vzz_axis": "at 49° to its shortest bond (to Sr)"}}}, "ground_state": {"method": "r²SCAN", "program": "dft", "energy_above_hull_meV_per_atom": 12, "magnetic_order": "none"}, "notes_on_the_results": {"notes": ["Among the atoms of Pt, Vzz lies along 2 different directions.", "By Löwdin's projections in the DFT code, Pt's d orbitals hold 9.24 electrons, and dxy + dx²−y² − (dxz + dyz)/2 − dz² is 0.00, with z along the axis of Vzz. These counts move charge from anions to cations, so they compare only between sites with like neighbours, and to about 0.03 electron. A positive imbalance makes Vzz more positive, but uneven p orbitals, which aren't counted, often outweigh it.", "The gradient at Pt is what is left of large parts that cancel.", "At Sr, a coarser mesh of k-points may change the gradient by up to a quarter, or by 0.04 × 10²¹ V/m² where it is small.", "The remaining notes are on the crystal's structure and ground state.", "The crystal lies 12 meV per atom above another structure of this formula, one from Alexandria in space group Fm-3m."]}, "run_times": {"this_property": ["r²SCAN single point with electric field gradients (6 atoms, 1,664 k-points): 2.5 min on 4 vCPUs (Intel Xeon).", "r²SCAN single point with electric field gradients on a coarser k-mesh as a check (6 atoms, 840 k-points): 41 s on 4 vCPUs (Intel Xeon).", "r²SCAN single point (6 atoms, 400 k-points): 24 s on 4 vCPUs (AMD EPYC).", "Together these used 14 vCPU-minutes."]}}